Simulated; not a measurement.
{"formula": "Cs5BiMo4O16", "space_group": "C2/c", "property": "point defect", "of": {"defect": "Sn on Bi's site"}, "method": {"name": "r²SCAN supercell at one k-point, searched from several starting structures in PBEsol, relaxed in VASP, given its energies by single points in our DFT code, corrected for its size, and set against HSE06's band edges", "program": "VASP 6.6.1 for the supercells' structures, with our DFT code for their energies, our DFT code for the band edges and the permittivity, and pydefect 0.10.1 for the correction", "known_error": "Twenty donors' levels were 0.15 eV from measured ones on average, but the seven deeper than 0.1 eV were 0.4 off and the worst 1.4; formation energies were 0.5 eV off for Schottky and Frenkel pairs, nearly all in halides, and a like calculation of neutral oxygen vacancies was 0.8 eV off. All those tests but the oxygen vacancies' had VASP's energies for the supercells, and not our DFT code's. The cells weren't relaxed again in our DFT code, which would usually change the energies only slightly."}, "notes": ["Charges from +1 to −1 were calculated, in a supercell of 104 atoms whose images lie 11.0 Å apart. There, at one mean-value k-point, away from Γ, VASP relaxed nine defect structures with PBEsol, and then, with r²SCAN, the best at each charge that the defect held. A relaxation stops, often at its first step in the second functional, once it is predicted to gain under 4 meV more in the first or 8 meV in the second, and that gain is counted. One that runs out of steps may have up to 50 meV left. The size correction (after Kumagai and Oba) uses a static permittivity of 7.6 to 14.1 by axis.", "Only the nearest neighbours are listed, so longer bonds may be left out. In such a compound of Bi and Mo, HSE06's gap may be too wide as well as too narrow, and the levels' depths err with it. The edges' error also passes into the formation energies of charged states, and of those with a shallow or localised carrier.", "The remaining notes are on the crystal's structure and ground state.", "With spin–orbit coupling a gap in r²SCAN is usually too narrow, so it needn't be nearer the real one than the gap without."], "caution": "The crystal's structure or ground state is in some doubt; see the notes after the results.", "structure": {"cell": {"a": 8.393, "b": 25.449, "c": 10.475, "beta": 109.98}, "sites": [["Cs", "4e", 0, 0.0606, 0.25], ["Cs", "8f", 0.1106, 0.4405, 0.9434], ["Cs", "8f", 0.121, 0.1879, 0.948], ["Bi", "4e", 0, 0.3043, 0.25], ["Mo", "8f", 0.2094, 0.3122, 0.6386], ["Mo", "8f", 0.2247, 0.0725, 0.6468], ["O", "8f", 0.0027, 0.0753, 0.5799], ["O", "8f", 0.0268, 0.31, 0.4829], ["O", "8f", 0.1084, 0.1792, 0.4024], ["O", "8f", 0.1918, 0.363, 0.7453], ["O", "8f", 0.1893, 0.3658, 0.2648], ["O", "8f", 0.1996, 0.4388, 0.4862], ["O", "8f", 0.2119, 0.4809, 0.2419], ["O", "8f", 0.2284, 0.2511, 0.727]], "relaxed_in": "r²SCAN", "starting_structure": "a calculated one from the Materials Project"}, "values": {"host_band_gap_eV": 4.87, "stable_charges": [1, -1], "transition_levels": [{"charges": "+1/-1", "above_valence_band_eV": 3.1, "below_conduction_band_eV": 1.77}], "formation_energy_with_fermi_level_at_valence_band_top_eV": {"+1": -2.54, "0": 1.19, "-1": 3.64}, "formation_energy_with_fermi_level_in_mid_gap_eV": -0.11, "growth_for_these_energies": {"favours_the_defect": "most", "chemical_potentials_from_elements_at_0_K_eV": {"Sn": -0.81, "Bi": -0.25}, "in_equilibrium_with": ["solid Cs₂MoO₄ from the Materials Project", "solid MoO₂ from the Materials Project", "solid SnO₂ from the Materials Project", "solid Cs₂Mo₂O₇"]}}, "ground_state": {"method": "r²SCAN", "program": "our DFT code", "energy_above_hull_meV_per_atom": 0, "magnetic_order": "none"}, "notes_on_the_results": {"notes": ["Aligned by the mean electrostatic potential, HSE06's valence-band top lies 0.55 eV below r²SCAN's, and its conduction-band bottom 0.30 eV above r²SCAN's, whose gap is 4.03 eV with the supercell's settings. These values leave out spin–orbit coupling, which narrows the ground state's gap by 0.45 eV. Unless it is said below, a deep level stays put while those edges move, so its depth changes by that edge's shift.", "The formation energies and levels are from single points in our DFT code with r²SCAN, at the same k-point, on the structures that VASP relaxed: the perfect cell's and the defect's at charges of +1, 0 and −1. The elements' energies are our DFT code's too, as the chemical potentials are. The structures, the spins and the orbitals that decide which states count are VASP's. So are r²SCAN's own gap and band edges above.", "The level (+1/−1) takes more than one electron at once (negative U), and there the charge 0 lies 0.64 eV higher.", "At a charge of −1, it has 4 O at 2.18 to 2.56 Å, where Bi had 6 O at 2.20 to 2.62 Å (of which 2 O are now 2.98 Å away). At a charge of +1, it has 6 O at 2.05 to 2.09 Å, where Bi had 6 O at 2.20 to 2.62 Å.", "O₂ is taken as no richer than at 1000 K and 1 bar, and all else is at 0 K. With the Fermi level less than 2.54 eV above the valence-band top, or less than 1.23 eV below the conduction-band bottom, its energy is below zero, so it would form until it had pushed the Fermi level back.", "The remaining notes are on the crystal's structure and ground state.", "The ground state's band edges weren't searched for again with spin–orbit coupling, so its gap with that may be too wide.", "Without spin–orbit coupling, a wide gap in r²SCAN of an oxide of Bi is typically within about 10% of the measured edge of absorption."]}, "run_times": {"this_property": ["Our DFT code, r²SCAN single point (52 atoms, 10 k-points): 12 s on 16 vCPUs (AMD EPYC).", "Our DFT code, HSE06 single point with band energies (52 atoms, 6 k-points, bands at 1 k-point): 6.3 min on 32 vCPUs (Intel Xeon).", "Our DFT code, r²SCAN single point with band energies (52 atoms, 20 k-points, bands at 4 k-points): 53 s on 16 vCPUs (Intel Xeon).", "Our DFT code, r²SCAN DFPT Γ-point phonons, permittivity and Born charges with their ground state (52 atoms, 10 k-points, further k-points of its own for the field's response): 4.5 min on 16 vCPUs (AMD EPYC).", "pydefect, finite-size charge corrections, 8 runs: 2 to 4 s each on 4 vCPUs, summing to 19 s.", "Our DFT code, r²SCAN single point, 4 runs (104 atoms, 1 k-point): from 87 s to 2.9 min (both of those: charged cell) on 4 vCPUs (Intel Xeon), summing to 9.1 min.", "Its runs, timed or not, include those on the perfect crystal, and any on an element, but not those behind its hull of competing phases."]}}